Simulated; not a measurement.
{"material": "amorphous SiO₂/largely crystalline HfO₂ with an oxide layer of 75% Dy and 25% Cs", "family": "dipole layers between amorphous silica and largely crystalline hafnia", "design": {"dopant": "Dy", "codopant": "Cs", "share": 25}, "added_cations_1e14_per_cm2": {"Cs": 1.81, "Dy": 5.44}, "method": "Learned potentials made this structure. NEP89 quenched the two films, and PET-MAD relaxed them, and then, with every mass set to 25 u, melted the middle of the stack at 5000 K, held it at 3200 K for 4.5 ps, cooled it to 1400 K in 9 ps and then to 100 K, and relaxed it. r²SCAN in our DFT code at 500 eV (PAW, Γ point, dipole correction) then relaxed it for up to 12 steps, towards 0.12 eV/Å. Atoms tagged 0 stayed where the potentials put them, and those tagged 2 moved as one body. The undoped stacks' and crystalline oxides' values were calculated beforehand in our DFT code, with the same PAW files. A threshold shift is the vacuum step of a blank, which is the same stack with a layer of HfO₂, less this stack's. The learned potential is poor for open 4f shells, so it melted Y in place of Dy, and only the DFT relaxation tells the two apart. There Dy is trivalent, with its 4f electrons held in the core, so their levels are left out of the gap.", "check_against_measurements": "This method missed its check: for six elements, differences between mean shifts were 0.32 V off, where 0.25 was allowed and predicting no change gives 0.44. That supports a large change's direction, and not its size. The other quantities are unchecked. No measured shift was compared for Cs. Measured with Dy alone, in other stacks: about −0.25 V from a 1 nm cap, of which an unknown share reached the interface (Van Elshocht et al., Journal of Vacuum Science and Technology B 27, 209, 2009).", "limits": "There is no silicon channel, gate metal or fixed charge, and the layer was put at the interface by hand. The potentials have no explicit long-range electrostatics. PET-MAD's energies favour large dipoles more than r²SCAN's do, so it probably exaggerates differences between layers. The slab's free faces can set its gap. The melt's height is fixed by an assumed volume for each oxide, which the added thickness mostly repeats.", "note": "This is one small glass. Its step scatters from glass to glass by 0.6 to 1.2 V, depending on the layer, so only the mean of many is a prediction. A state's shares are as our DFT code divides it among the atoms, and another division would give other shares.", "caution": "Some of these results are doubtful; see the notes after them.", "zero_of_the_shifts": "The blank only adds HfO₂ to HfO₂, which should shift nothing, yet its vacuum step lies 0.26 ± 0.05 V from that of the stack with no layer, for an unknown cause. So the zero of these shifts is unsure by about that much, and those from the blank were mostly more negative than the measured ones.", "threshold_shift_of_all_cells_V": {"mean": -0.76, "standard_error": 0.079, "cells": 125, "mean_from_the_stack_with_no_layer": -0.489}, "r2SCAN": {"vacuum_step_hafnia_less_silica_eV": -3.196, "slab_gap_eV": 2.926, "highest_filled_state_shares": {"O": 0.95, "Si": 0.05, "Hf": 0.0, "Dy": 0.0, "Cs": 0.0}, "lowest_empty_state_shares": {"O": 0.53, "Si": 0.01, "Hf": 0.25, "Dy": 0.17, "Cs": 0.04}, "threshold_shift_V": 1.251, "largest_force_left_eV_per_angstrom": 0.074, "dopants": {"Cs": {"effective_coordination_number": 8.58, "oxygen_bond_angstrom": 3.432, "share_of_its_oxygens_on_Si": 0.63, "share_of_its_oxygens_on_Hf": 0.58}, "Dy": {"effective_coordination_number": 5.35, "oxygen_bond_angstrom": 2.272, "share_of_its_oxygens_on_Si": 0.43, "share_of_its_oxygens_on_Hf": 0.68}}, "Si_O_Si_bridges": 42, "oxygens_on_one_Si": 13, "O_O_bonds": 0}, "structure_from_the_learned_potentials": {"cell_angstrom": [10.5, 10.5, 30.0], "elements": "O O O O O Si Si O Si Si Si Si O O O O O O Si O O O Si O Si Si O Si Si O O O O O O Si O O O O Si O O O O Si Si Si O O O Si Si Si O O O O O O O Si O O O Si O O Si Si O O Hf Hf O Hf Hf O Hf O O O O O Hf O O O O Hf O O Hf Hf Hf Hf Hf O Hf O O Hf Hf O O O O O O O O Hf O O Hf O Hf O O O O O Hf O O Hf O O O O O Hf O O O O Hf O Hf O O O Hf O Dy Dy O O O Dy O O Dy O O Dy Cs O Cs O O Dy", "tags": "111000101010110100111100010011000101110011101011010100111101110001110000212121122211121111122121111122212111222222222221211111122122211121121222111111111111111111", "positions_angstrom": [[9.721, 9.581, 10.463], [1.527, 7.666, 10.232], [7.253, 1.337, 14.148], [3.056, 2.138, 5.473], [9.836, 2.84, 7.765], [6.588, 8.017, 8.722], [7.533, 6.964, 13.39], [6.633, 6.939, 7.518], [3.034, 8.214, 9.791], [5.746, 5.693, 7.03], [5.359, 3.492, 11.522], [9.728, 3.36, 6.211], [9.277, 1.824, 12.249], [9.501, 8.548, 16.46], [7.892, 8.933, 8.567], [1.253, 2.855, 12.074], [4.562, 0.267, 6.64], [6.863, 2.815, 7.705], [5.487, 6.697, 11.206], [2.517, 4.555, 13.627], [6.753, 2.97, 12.189], [6.588, 7.227, 10.137], [1.737, 2.535, 6.306], [1.404, 1.349, 7.382], [3.181, 6.99, 6.885], [0.292, 7.072, 9.408], [0.522, 5.616, 8.714], [4.098, 9.515, 7.506], [8.988, 10.019, 15.918], [3.716, 9.541, 13.913], [2.936, 9.624, 8.658], [5.341, 8.984, 8.396], [10.031, 4.957, 6.336], [9.597, 4.069, 11.017], [1.696, 6.51, 6.484], [10.366, 2.673, 11.257], [3.161, 9.275, 11.228], [1.319, 9.568, 13.054], [3.284, 7.019, 8.52], [5.412, 4.876, 8.391], [2.55, 3.02, 13.046], [0.289, 1.858, 9.937], [5.442, 5.094, 11.496], [1.871, 3.975, 7.075], [4.045, 2.932, 12.345], [6.883, 3.196, 6.111], [9.612, 5.588, 11.599], [1.642, 5.94, 13.501], [3.531, 8.483, 6.384], [0.504, 5.727, 12.391], [0.426, 2.668, 5.35], [2.755, 8.826, 12.709], [5.512, 3.273, 8.505], [0.095, 1.511, 8.338], [8.241, 8.433, 13.262], [6.052, 7.331, 12.667], [9.584, 6.715, 10.465], [8.336, 5.806, 12.582], [6.562, 4.777, 5.981], [2.375, 1.88, 14.197], [7.297, 0.221, 11.931], [9.366, 9.404, 8.919], [9.449, 0.382, 8.24], [4.343, 6.039, 6.305], [8.344, 2.953, 5.503], [7.6, 1.663, 12.606], [5.375, 2.849, 10.046], [4.085, 7.204, 10.741], [0.892, 5.282, 7.176], [4.426, 1.811, 6.263], [4.299, 2.592, 7.686], [5.72, 2.302, 5.415], [7.41, 1.859, 24.22], [0.404, 2.815, 20.481], [2.157, 0.716, 24.639], [0.556, 8.356, 20.502], [3.909, 1.866, 24.219], [7.736, 6.789, 19.189], [9.187, 0.346, 19.089], [2.154, 5.97, 24.647], [0.407, 3.119, 22.64], [9.157, 8.409, 24.588], [0.377, 9.473, 18.896], [0.295, 1.57, 18.842], [3.93, 2.974, 20.467], [5.662, 0.716, 24.642], [3.72, 4.483, 18.962], [2.564, 7.232, 13.163], [1.681, 8.545, 15.693], [0.471, 7.139, 16.451], [9.151, 1.684, 20.722], [0.404, 5.645, 22.832], [3.905, 7.12, 24.217], [1.834, 10.456, 14.896], [9.158, 9.777, 23.11], [7.406, 2.894, 20.514], [7.264, 8.26, 20.468], [5.68, 4.265, 20.933], [9.144, 5.294, 19.028], [0.031, 6.609, 19.748], [9.155, 5.968, 24.65], [0.406, 1.862, 24.22], [5.658, 9.78, 23.114], [5.674, 9.61, 20.987], [5.657, 5.972, 24.646], [2.2, 9.593, 20.958], [7.238, 9.433, 18.861], [2.086, 4.335, 21.005], [7.41, 0.394, 22.822], [5.656, 3.158, 24.594], [9.158, 3.154, 24.602], [2.156, 9.783, 23.11], [2.154, 8.411, 24.583], [0.406, 8.371, 22.63], [7.408, 7.116, 24.219], [0.406, 0.398, 22.824], [9.157, 4.526, 23.127], [7.416, 3.117, 22.641], [5.653, 8.412, 24.589], [5.49, 7.124, 20.493], [3.908, 8.372, 22.631], [0.434, 4.184, 18.87], [1.953, 5.474, 19.303], [2.409, 7.101, 20.396], [7.407, 9.563, 15.604], [5.688, 0.428, 19.371], [5.337, 7.062, 17.324], [7.412, 8.366, 22.632], [3.906, 5.644, 22.834], [2.218, 1.866, 20.569], [3.91, 0.398, 22.826], [5.657, 4.532, 23.124], [2.159, 3.157, 24.594], [4.048, 9.389, 18.839], [9.136, 4.269, 20.917], [5.639, 1.758, 20.872], [0.405, 7.118, 24.216], [0.818, 6.017, 14.901], [3.915, 8.358, 20.588], [9.156, 0.711, 24.64], [9.132, 9.26, 20.857], [7.409, 5.644, 22.833], [2.154, 4.53, 23.123], [3.909, 3.119, 22.637], [6.355, 9.746, 13.629], [9.679, 9.875, 12.452], [2.786, 0.128, 16.647], [7.28, 6.579, 14.914], [10.115, 0.034, 14.816], [2.193, 0.458, 18.829], [9.01, 0.588, 17.102], [2.08, 6.747, 17.633], [5.695, 5.548, 19.043], [9.362, 5.977, 17.134], [7.444, 4.144, 18.838], [3.554, 8.323, 16.912], [4.907, 2.7, 15.927], [4.192, 1.661, 18.799], [9.611, 3.266, 15.538], [7.335, 1.473, 18.99], [10.307, 8.195, 8.341], [7.475, 7.544, 16.824]]}, "structure_after_r2SCAN": {"cell_angstrom": [10.5, 10.5, 30.0], "elements": "O O O O O Si Si O Si Si Si Si O O O O O O Si O O O Si O Si Si O Si Si O O O O O O Si O O O O Si O O O O Si Si Si O O O Si Si Si O O O O O O O Si O O O Si O O Si Si O O Hf Hf O Hf Hf O Hf O O O O O Hf O O O O Hf O O Hf Hf Hf Hf Hf O Hf O O Hf Hf O O O O O O O O Hf O O Hf O Hf O O O O O Hf O O Hf O O O O O Hf O O O O Hf O Hf O O O Hf O Dy Dy O O O Dy O O Dy O O Dy Cs O Cs O O Dy", "tags": "111000101010110100111100010011000101110011101011010100111101110001110000212121122211121111122121111122212111222222222221211111122122211121121222111111111111111111", "positions_angstrom": [[9.749, 9.571, 10.431], [1.539, 7.691, 10.22], [7.314, 1.493, 14.12], [3.056, 2.138, 5.473], [9.836, 2.84, 7.765], [6.588, 8.017, 8.722], [7.572, 7.057, 13.349], [6.633, 6.939, 7.518], [3.049, 8.228, 9.776], [5.746, 5.693, 7.03], [5.431, 3.551, 11.489], [9.728, 3.36, 6.211], [9.374, 1.912, 12.239], [9.622, 8.89, 16.464], [7.892, 8.933, 8.567], [1.353, 2.988, 11.985], [4.562, 0.267, 6.64], [6.863, 2.815, 7.705], [5.502, 6.743, 11.203], [2.607, 4.74, 13.526], [6.849, 3.053, 12.114], [6.61, 7.254, 10.144], [1.737, 2.535, 6.306], [1.404, 1.349, 7.382], [3.181, 6.99, 6.885], [0.313, 7.092, 9.38], [0.522, 5.616, 8.714], [4.098, 9.515, 7.506], [9.067, 10.33, 15.888], [3.843, 9.713, 13.858], [2.936, 9.624, 8.658], [5.341, 8.984, 8.396], [10.031, 4.957, 6.336], [9.664, 4.147, 11.022], [1.696, 6.51, 6.484], [10.444, 2.754, 11.223], [3.229, 9.33, 11.18], [1.412, 9.792, 12.997], [3.284, 7.019, 8.52], [5.412, 4.876, 8.391], [2.621, 3.198, 12.97], [0.31, 1.88, 9.932], [5.504, 5.147, 11.496], [1.871, 3.975, 7.075], [4.133, 3.022, 12.35], [6.883, 3.196, 6.111], [9.654, 5.666, 11.59], [1.711, 6.112, 13.464], [3.531, 8.483, 6.384], [0.524, 5.871, 12.413], [0.426, 2.668, 5.35], [2.843, 8.999, 12.689], [5.512, 3.273, 8.505], [0.095, 1.511, 8.338], [8.289, 8.52, 13.222], [6.084, 7.39, 12.652], [9.596, 6.763, 10.437], [8.385, 5.87, 12.592], [6.562, 4.777, 5.981], [2.426, 2.119, 14.168], [7.412, 0.308, 11.937], [9.37, 9.398, 8.889], [9.449, 0.382, 8.24], [4.343, 6.039, 6.305], [8.344, 2.953, 5.503], [7.7, 1.77, 12.581], [5.385, 2.857, 10.046], [4.091, 7.216, 10.736], [0.892, 5.282, 7.176], [4.426, 1.811, 6.263], [4.299, 2.592, 7.686], [5.72, 2.302, 5.415], [7.468, 2.456, 24.167], [0.452, 3.359, 20.427], [2.216, 1.313, 24.587], [0.63, 8.932, 20.445], [3.968, 2.463, 24.167], [7.825, 7.36, 19.137], [9.233, 0.885, 19.032], [2.212, 6.567, 24.595], [0.465, 3.716, 22.588], [9.216, 9.006, 24.536], [0.452, 10.025, 18.843], [0.328, 2.117, 18.778], [3.984, 3.544, 20.405], [5.72, 1.313, 24.59], [3.786, 5.054, 18.95], [2.607, 7.417, 13.144], [1.772, 8.833, 15.571], [0.588, 7.463, 16.361], [9.195, 2.248, 20.677], [0.463, 6.242, 22.78], [3.963, 7.717, 24.165], [1.829, 10.746, 14.803], [9.216, 10.374, 23.058], [7.462, 3.471, 20.459], [7.322, 8.843, 20.4], [5.741, 4.848, 20.899], [9.216, 5.85, 19.002], [0.101, 7.168, 19.718], [9.213, 6.565, 24.598], [0.465, 2.459, 24.168], [5.717, 10.378, 23.062], [5.722, 10.21, 20.938], [5.715, 6.569, 24.594], [2.265, 10.188, 20.896], [7.286, 10.033, 18.847], [2.156, 4.906, 20.981], [7.468, 0.991, 22.77], [5.715, 3.755, 24.542], [9.216, 3.751, 24.55], [2.215, 10.38, 23.058], [2.212, 9.008, 24.53], [0.464, 8.968, 22.578], [7.466, 7.714, 24.167], [0.464, 0.995, 22.772], [9.215, 5.124, 23.075], [7.475, 3.714, 22.589], [5.712, 9.009, 24.536], [5.552, 7.719, 20.419], [3.966, 8.969, 22.578], [0.507, 4.732, 18.858], [2.014, 6.032, 19.293], [2.482, 7.698, 20.322], [7.521, 9.788, 15.538], [5.75, 1.013, 19.299], [5.433, 7.553, 17.263], [7.47, 8.963, 22.58], [3.964, 6.241, 22.782], [2.272, 2.443, 20.484], [3.969, 0.995, 22.774], [5.715, 5.129, 23.072], [2.217, 3.754, 24.542], [4.116, 9.933, 18.76], [9.189, 4.841, 20.882], [5.694, 2.339, 20.802], [0.464, 7.716, 24.164], [0.96, 6.215, 14.906], [3.983, 8.958, 20.529], [9.214, 1.308, 24.588], [9.199, 9.847, 20.796], [7.467, 6.241, 22.781], [2.212, 5.127, 23.071], [3.967, 3.716, 22.585], [6.409, 9.872, 13.595], [9.723, 9.97, 12.387], [2.774, 0.469, 16.574], [7.337, 6.703, 14.89], [10.189, 0.31, 14.771], [2.25, 0.998, 18.739], [9.034, 0.95, 17.029], [2.172, 7.205, 17.587], [5.756, 6.117, 18.997], [9.434, 6.365, 17.08], [7.498, 4.724, 18.805], [3.626, 8.788, 16.831], [4.968, 3.105, 15.696], [4.238, 2.224, 18.721], [9.484, 3.656, 15.429], [7.4, 2.064, 18.917], [10.325, 8.204, 8.305], [7.591, 7.826, 16.694]]}, "notes_on_the_results": {"known_limit": "Where our DFT code holds a lanthanide's 4f shell in the core, it uses pslibrary's PAW files with an added f projector. That projector was set by agreement with VASP, so a repeat in VASP isn't wholly independent. "}, "run_times": ["melt and quench of 2 cells with the learned potential PET-MAD, 64 runs (162 atoms): 1,912 to 5,877 s each on 4 vCPUs (AMD EPYC, Intel Xeon).", "r²SCAN relaxation in our DFT code, 126 runs (162 atoms): 134 to 1,678 s each on 16 vCPUs (AMD EPYC, Intel Xeon).", "HSE06 single point in our DFT code, 4 runs (162 atoms): 499 to 772 s each on 16 vCPUs (AMD EPYC)."]}